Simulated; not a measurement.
{"formula": "Na2CaNpBr8", "space_group": "P2/m", "property": "refractive index and optical absorption", "method": {"name": "r²SCAN+rVV10 by independent particles, moved to HSE06's gap, without excitons, local fields, phonons or spin–orbit coupling", "program": "dft", "known_error": "We have no test on magnets, and in our tests on 54 other crystals with direct gaps over 1.2 eV, it missed the refractive index measured below the gap by 3% on average."}, "notes": ["In a magnet one shift for all transitions is crude, and those within an ion's own shell, which colour many such crystals, are missing. With Np, spin–orbit coupling could lower the edge by anything from almost nothing to about 1.2 eV, and no value from this spectrum is corrected for that. If p, d or f levels of Np form a band edge, spin–orbit coupling mixes them, which can brighten a weak or forbidden transition, though not one that parity forbids, and can shrink the spread between polarisations. r²SCAN+rVV10 misplaces the f levels of Np, so the transitions from or to them are unreliable.", "Spin–orbit coupling, which is left out, splits a partly filled f shell, and may change the gap and this spectrum markedly.", "The onsets share the error of HSE06's gap. We have no test on such magnets, and in our tests on four magnetic dioxides of actinides HSE06 missed the measured gap by 0.3 eV on average.", "The remaining notes are on the crystal's structure and ground state.", "A partly filled 5f shell has several states in r²SCAN, and a calculation can end in one that is up to 0.1 eV per atom above the lowest, with another gap and another ranking of the magnetic orders.", "The ground state's moments on neptunium are the spins alone, without the orbital moments that spin–orbit coupling brings. The real moments on neptunium, and their order, may be quite different, or they may vanish.", "r²SCAN puts the filled 5f levels of neptunium too high and the empty ones too low, so the real gap may be much wider than r²SCAN's, as it was by 1.5 to 2 eV in our tests of three dioxides.", "r²SCAN+rVV10 can choose the wrong magnetic order, or give one to a crystal that really has none."], "caution": "The crystal's structure or ground state is in some doubt; see the notes after the results.", "values": {"refractive_index_at_long_wavelengths": 1.83, "electronic_permittivity": 3.36, "refractive_index_at_589_nm": 1.92, "refractive_index_at_589_nm_by_polarisation": {"at 19° from a": 1.9, "along b": 1.92, "at 22° from c": 1.93}, "birefringence_at_long_wavelengths": 0.039, "birefringence_at_589_nm": 0.027, "abbe_number": null, "onset_of_direct_absorption_at_1_per_μm_eV": 2.39, "onset_above_band_gap_eV": 0.03, "onset_of_direct_absorption_at_10_per_μm_eV": 5.07, "direct_absorption_at_589_nm_per_μm": 0, "efficiency_of_an_ideal_solar_cell_0.5_μm_thick_by_direct_absorption_percent": 13.1}, "structure": {"cell": {"a": 6.474, "b": 8.546, "c": 6.967, "beta": 92.57}, "sites": [["Na", "2i", 0, 0.2382, 0], ["Ca", "1g", 0.5, 0, 0.5], ["Np", "1h", 0.5, 0.5, 0.5], ["Br", "2m", 0.2459, 0, 0.1693], ["Br", "2n", 0.2549, 0.5, 0.1668], ["Br", "4o", 0.2603, 0.2649, 0.6532]], "relaxed_in": "r²SCAN+rVV10", "starting_structure": "a calculated one from the Alexandria database"}, "ground_state": {"method": "r²SCAN+rVV10", "program": "dft", "energy_above_hull_meV_per_atom": 44, "magnetic_order": "ferromagnetic", "kind_of_order_is_decided_in_this_method": false}, "notes_on_the_results": {"notes": ["Every transition is moved up by 1.13 eV, which makes the least direct gap 2.36 eV, as in HSE06. That is also its band gap, to within 0.02 eV.", "The transition across r²SCAN+rVV10's least direct gap, at Γ, is forbidden or nearly so: its Kane energy 2|p|²/m is under 0.01 eV. No transition at that point up to 3.0 eV higher has a mean Kane energy of 1 eV.", "Some polarisation reaches 1 per μm at 2.37 eV, and at 2.72 eV all of them do, a spread of 0.35 eV. The first polarisation lies at 38° from a and the last at 15° from a, 52° apart. In between, the strongest absorption falls back to 1.3 per μm, at 2.69 eV.", "Up to 9 eV, the mean ε₂, smoothed by 0.1 eV, has peaks of 0.59 at 3.0 eV, 0.76 at 3.4 eV, 2.6 at 5.7 eV and 3.7 at 7.6 eV.", "The mean index rises by 0.0412 from 656 to 486 nm, for an Abbe number of 22.2, which doesn't count, since the crystal absorbs at or near those wavelengths.", "Sunlight (AM1.5G) offers 8.2 mA/cm² above the band gap of 2.35 eV, of which a film 500 nm thick on a mirror, with no reflection at its front, absorbs 6.9. With only the radiative loss of a perfect absorber with that gap, a film's efficiency would be 13.1%.", "The remaining notes are on the crystal's structure and ground state.", "The magnetic order is undecided, since the lowest states are too close to rank with confidence.", "The gap depends on the order: in r²SCAN+rVV10 and on the same k-points, another state, with opposed spins and no net moment, has a gap that is 0.06 eV wider."]}, "run_times": {"this_property": ["HSE06 single point with band energies, 2 runs (12 atoms, 24 k-points, bands at 6 k-points, spin-polarised): 4.6 to 5.4 min each on 16 vCPUs (Intel Xeon).", "PBEsol+U single point, 3 runs (12 atoms, 8 k-points, spin-polarised): 9 to 70 s each on 4 vCPUs (Intel Xeon), summing to 1.8 min.", "PBEsol+U search for the lowest filling of the orbitals (12 atoms, 8 k-points, spin-polarised, light settings): 3.0 min on 4 vCPUs (Intel Xeon).", "r²SCAN+rVV10 single point with independent-particle optics, 2 runs (12 atoms, 96 k-points, spin-polarised): 56 s (1 k-point for the optics, 37 empty bands) and 5.3 min (84 empty bands, k·p interpolation between the k-points) on 16 vCPUs (Intel Xeon).", "Together these used 4.7 vCPU-hours."]}}